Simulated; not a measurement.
{"step": "Pt(CH3C(O)CHC(CH2)O)* → Pt* + CH3C(O)CHC(CH2)O*", "face": "Pt(111)", "about": "Part of a network of reactions for the thermal atomic layer deposition of Pt on itself. The slab was cut from the crystal at rev-vdW-DF2's lattice (a = 3.954 Å), and is 6.8 Å thick, with its lowest 50% of atoms held. In rev-vdW-DF2's tests of this slab with Cl, CO and an adatom, a finer k-mesh than the energies' moved an energy of adsorption by up to 0.02 eV (1.5%), a wider cell (where the site was the same) by 0.03 eV (1.7%), and more held layers by 0.04 eV (2.7%), where the percentages are of those energies' mean size.", "method": "Plane-wave PAW DFT in our DFT code. rev-vdW-DF2 made the structures and vibrations, from starts that learned potentials proposed, and r²SCAN+rVV10, optB88-vdW and RPBE are single points on those structures. optB88-vdW is close kin to rev-vdW-DF2, so their agreement shows little, and RPBE has no dispersion, so it binds large fragments too weakly. A star marks what is adsorbed. Each fragment is alone in its cell on a clean face, where a film that grows is crowded and rough. Energies are electronic, with no zero-point energy unless they say so. The slab is Pt76, with its lowest 38 atoms held, in a cell of 1.29 nm² by 25 Å, with a dipole correction. Its k-mesh is 2×2 shifted for structures and 3×3 shifted for energies, which are extrapolated from a Gaussian smearing of 0.2 eV. Each energy had a search for lower electronic states. rev-vdW-DF2's also tested for a magnet, and the other methods have spin only where it found one. Wavenumbers are with the slab held still, so by the reduced mass the stretch of a bond to one of its atoms is too low, by up to about half where that atom is much the lighter. Reactants and products are each at their lowest found, and apart, from runs that aren't among those timed here. Atoms count as bonded within 1.22 times the sum of their covalent radii plus 0.1 Å, and hollows of different stacking aren't told apart.", "search": "The learned potential PET-MAD began 32 scans, and refined the lowest, which it also tried at 24 other places. Another learned potential climbed from 32 copies of the lowest tops. DFT tried 3 of the lowest paths, and a lower one may exist. Moves between sites and conformers are taken to be faster than the step. One calculator jumped between all these structures, which is the likely cause of any warning on its trajectory's energy.", "known_errors": ["Against 15 barriers of small molecules on Ru, Rh, Ir and NiAl, derived from measurements (three are those of functionals that match molecular beams, one of them RPBE), the mean absolute error was 0.41 eV (46% of the mean size) in rev-vdW-DF2, 0.50 (55%) in r²SCAN+rVV10, 0.35 (39%) in optB88-vdW and 0.16 (18%) in RPBE. On average rev-vdW-DF2 put the 7 from the gas 0.56 eV (77%) too low, the 5 splittings on the surface 0.29 eV (31%) too low and the 3 recombinations 0.28 eV (22%) too high. In rev-vdW-DF2, 29 differences between them of over 0.2 eV (0.87 on average) were 58% off, and 86% had the right sign. So rev-vdW-DF2 missed our pass mark (0.2 eV and 25%, with differences under 50% off and 85% right in sign). RPBE met it. Trends between faces are barely tested. No measured case had a halogen, a precursor or a large ligand, or was on Mo or a silicide.", "In all 26 whole reactions that were checked against tabulated enthalpies (of metal halides, carbonyls and RuO₄), all four methods put the way from the gaseous precursor to the film too far uphill, by a mean 1.6 to 1.9 eV a molecule (47% to 57% of the mean size). Their spread doesn't show this error, and how it's shared among the steps is unknown.", "A random 162 steps were searched again on PET-MAD alone, about three times as hard and from another seed. In rev-vdW-DF2 its top was over 0.1 eV lower (about 14% of a typical barrier) in 24, and that much higher in 11. Only 10 of the lower ones were converged saddles that lead to the products, and those were at most 0.5 eV lower.", "As a test of the program alone, VASP made r²SCAN+rVV10 single points on the same structures for 1099 steps of smaller fragments without spin. Its barriers differed from our DFT code's by a mean 0.004 eV (0.6% of their mean size), and by at most 0.03."], "outcome": "The top is a saddle that was converged on DFT's forces, with a negative curvature along its mode. DFT relaxations from its two sides gave the structures before and after it. Those could stop at 0.05 eV/Å, so either may be a shelf and no true minimum.", "top_above_the_reactants_eV": {"rev-vdW-DF2": 0.97, "r²SCAN+rVV10": 1.0, "optB88-vdW": 1.0, "RPBE": 0.95, "range": "0.05 eV, 5% of their mean size (0.03 eV without RPBE)"}, "reaction_energy_eV": {"rev-vdW-DF2": 0.56, "r²SCAN+rVV10": 0.46, "optB88-vdW": 0.63, "RPBE": 0.55, "range": "0.17 eV, 31% of their mean size (0.17 eV without RPBE)", "signs": "agree"}, "rates": {"about": "By transition-state theory, at kT/h over the highest in free energy of the top and the two sides, with no tunnelling, diffusion or count of equivalent paths. Where two fragments meet, a constant is per site, and is to be multiplied by both coverages. The adsorbate's atoms vibrate harmonically on a rigid slab, with imaginary modes and those under 50 cm⁻¹ raised to that, which understates the entropy of what is loosely bound.", "°C": [200, 300, 400], "forward": {"rev-vdW-DF2_zero_point_change_to_the_top_eV": -0.05, "rev-vdW-DF2_prefactor_over_the_top_at_300_°C_per_s": "2.3e+13", "log10_rate_constant_per_s": {"rev-vdW-DF2": [3.5, 5.2, 6.5], "r²SCAN+rVV10": [3.2, 5.0, 6.3], "optB88-vdW": [3.1, 5.0, 6.3], "RPBE": [3.7, 5.4, 6.6], "range": [0.6, 0.4, 0.3], "range_without_RPBE": [0.4, 0.2, 0.2]}}, "backward": {"rev-vdW-DF2_zero_point_change_to_the_top_eV": -0.03, "rev-vdW-DF2_prefactor_over_the_top_at_300_°C_per_s": "5.5e+12", "log10_rate_constant_per_s": {"rev-vdW-DF2": [8.6, 9.4, 9.9], "r²SCAN+rVV10": [7.4, 8.3, 9.0], "optB88-vdW": [9.1, 9.8, 10.2], "RPBE": [8.8, 9.5, 10.0], "range": [1.7, 1.5, 1.2], "range_without_RPBE": [1.7, 1.5, 1.2]}}}, "in_rev-vdW-DF2": {"apart": {"Pt(CH3C(O)CHC(CH2)O)*": "Pt to 3 Pt; C to 1 Pt (×2)", "Pt*": "Pt to 3 Pt", "CH3C(O)CHC(CH2)O*": "C to 1 Pt (×2); O to 1 Pt (×2)"}, "along_the_path": {"before": {"eV_against_the_top_on_the_structures_mesh": -0.76, "parting_Pt1–O6_Å": 2.08, "bonded": "Pt to 3 Pt; C to 1 Pt (×2); O to 1 Pt"}, "top": {"eV_against_the_top_on_the_structures_mesh": 0.0, "parting_Pt1–O6_Å": 3.02, "bonded": "Pt to 3 Pt; C to 1 Pt (×2); O to 1 Pt"}, "after": {"eV_against_the_top_on_the_structures_mesh": -0.01, "parting_Pt1–O6_Å": 3.15, "bonded": "Pt to 3 Pt; C to 1 Pt (×2); O to 1 Pt (×2)"}}, "at_the_top": {"bonds_to_the_slab_Å": {"Pt1–Pt(s)": [2.56, 2.58, 2.6], "C2–Pt(s)": [2.1], "C7–Pt(s)": [2.09], "O14–Pt(s)": [2.22]}, "own_bonds_Å": {"C2–C5": 1.49, "C5–O6": 1.27, "C5–C7": 1.49, "C7–C9": 1.5, "C9–C10": 1.5, "C9–O14": 1.24}, "bader_charge_e": -0.29, "bader_charges_e": {"Pt1": -0.02, "C2": -0.07, "C5": 0.83, "O6": -1.09, "C7": -0.1, "C9": 0.9, "C10": -0.0, "O14": -1.04}, "work_function_eV": {"clean": 5.95, "with_it": 4.78}, "d_band_centre_of_the_bonded_atoms_when_clean_eV": -2.18, "largest_move_of_a_slab_atom_Å": 0.16, "wavenumbers_cm-1": "43i 66 70 78 93 104 112 141 151 187 203 273 378 427 428 531 570 633 664 758 800 868 911 967 972 1005 1026 1129 1187 1281 1323 1394 1398 1409 1439 1558 2907 2930 2970 2988 3052 3062", "structure_Å": "Pt1 0.00 0.00 1.93; C2 -3.30 -4.17 2.22; H3 -2.58 -4.89 2.62; H4 -4.31 -4.30 2.62; C5 -2.79 -2.77 2.31; O6 -1.55 -2.54 2.42; C7 -3.78 -1.67 2.14; H8 -4.80 -1.97 2.44; C9 -3.53 -0.33 2.77; C10 -2.97 -0.31 4.16; H11 -1.94 -0.72 4.12; H12 -3.55 -0.97 4.82; H13 -2.95 0.71 4.55; O14 -3.84 0.75 2.24; Pt(s) -1.56 -0.08 -0.10; Pt(s) 1.12 -1.27 -0.01; Pt(s) 0.74 1.63 0.05; Pt(s) -3.46 -4.54 0.15; Pt(s) -3.84 -1.74 0.05; Pt(s) -4.16 1.05 0.07"}}, "run_times": ["a search for a fragment's poses with the learned potential PET-MAD (90 atoms): 852 s on 16 vCPUs (AMD EPYC).", "a search for a step's saddles with the learned potential PET-MAD (90 atoms): 1,288 s on 16 vCPUs (AMD EPYC).", "rev-vdW-DF2 search for a saddle and its ends in our DFT code, with the learned potential PET-MAD choosing the steps (90 atoms): 2,343 s on 16 vCPUs (Intel Xeon).", "rev-vdW-DF2 relaxation of a slab in our DFT code (76 atoms): 85 s on 16 vCPUs (Intel Xeon).", "rev-vdW-DF2 single point on a slab in our DFT code, with a search for lower electronic states, 3 runs (76 to 90 atoms): 26 to 1,689 s each on 16 vCPUs (AMD EPYC, Intel Xeon).", "r²SCAN+rVV10 single point on a slab in our DFT code, with a search for lower electronic states, 2 runs (76 to 90 atoms): 201 to 290 s each on 16 vCPUs (AMD EPYC).", "optB88-vdW single point on a slab in our DFT code, with a search for lower electronic states, 2 runs (76 to 90 atoms): 89 to 106 s each on 16 vCPUs (AMD EPYC).", "RPBE single point on a slab in our DFT code, with a search for lower electronic states, 2 runs (76 to 90 atoms): 88 to 92 s each on 16 vCPUs (AMD EPYC, Intel Xeon).", "searches for saddles and their ends with a learned potential, and not DFT (90 atoms): 20 s on one shared H100.", "rev-vdW-DF2 force constants of an adsorbate by finite differences in our DFT code, 3 runs (90 atoms): 1,252 to 2,666 s each on 16 vCPUs (Intel Xeon)."]}